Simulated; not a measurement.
{"formula": "Ca2InSbO6", "space_group": "C2/m", "property": "band gap", "method": {"name": "HSE06, without phonons or spin–orbit coupling, but for the values that name the coupling", "program": "dft", "known_error": "In our tests on 31 oxides and halides of Zn, Cd, Ga, In, Ge, Sn or Sb, HSE06's gap was nearly always narrower than the measured one, by 0.55 eV on average."}, "notes": ["The change that spin–orbit coupling makes to the gap is from HSE06 made self-consistent with it.", "Coordinates of k are in the reciprocal axes of the conventional cell."], "structure": {"cell": {"a": 9.688, "b": 5.649, "c": 5.622, "beta": 124.76}, "sites": [["Ca", "4i", 0.2483, 0, 0.7257], ["In", "2a", 0, 0, 0], ["Sb", "2d", 0, 0.5, 0.5], ["O", "4i", 0.2635, 0, 0.1516], ["O", "8j", 0.0636, 0.257, 0.3256]], "relaxed_in": "r²SCAN", "starting_structure": "a calculated one from the Alexandria database"}, "values": {"band_gap_eV": 3.86, "gap_type": "indirect", "valence_top_at": "zone-boundary point k = (1, 0, 0)", "conduction_bottom_at": "Γ", "least_direct_gap_eV": 4.01, "least_direct_gap_at": "Γ", "band_gap_with_spin_orbit_eV": 3.86, "least_direct_gap_with_spin_orbit_eV": 4.01}, "measured": ["Measured on Ca2InSbO6 (P21/c): band gap 4.5 eV (powder, diffuse reflectance)."], "ground_state": {"method": "r²SCAN", "program": "dft", "energy_above_hull_meV_per_atom": 32, "band_gap_eV": 2.93, "band_gap_with_spin_orbit_eV": 2.94, "magnetic_order": "none"}, "notes_on_the_results": {"notes": ["The remaining notes are on the crystal's structure and ground state.", "The crystal lies 32 meV per atom above another structure of this formula, one from OQMD in space group P2_1/c."]}, "run_times": {"this_property": ["HSE06 single point with band energies, 2 runs (10 atoms): 8 s (3×3×3 k-mesh, bands at 1 k-point) and 12 s (4×4×4 k-mesh, bands at 2 k-points) on 16 vCPUs (AMD EPYC).", "HSE06+SOC single point with band energies (10 atoms, 3×3×3 k-mesh, bands at 1 k-point): 28 s on 16 vCPUs (AMD EPYC).", "Together these used 13 vCPU-minutes."]}}